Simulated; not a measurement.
{"formula": "Cs2MnICl6", "space_group": "I4/mmm", "property": "relaxed structure and formation energy", "method": {"name": "r²SCAN+U+rVV10 (U = 1.7 eV on Mn)", "program": "dft", "known_error": "On oxides and halides with a U in our tests, it missed measured formation enthalpies by 0.03 eV per atom and volumes by 2% on average. Its competing phases and elements may have used any of our builds. Put on one zero, their energies agreed within 0.13 meV per atom in nine of ten, but about one magnetic run in fifty ended in another state."}, "notes": ["A learned potential took the relaxation's first steps, and DFT finished it. No distortion of lower symmetry was looked for, except any that an order of spins or orbitals brings, so the crystal may be unstable against one.", "The values with spin–orbit coupling rest on a further run, with no atom moved and the spins started along c. All the others leave it out.", "The hull is built from a list of measured and predicted phases of these elements, in the same method. Most of those were relaxed by a learned potential and then loosely by DFT, which in a few left the potential's cell as it was.", "The energies of the metals with a U, and of O₂, F₂ and Cl₂, each have a shift that is fitted to measured formation enthalpies.", "A label such as Cl1 counts that element's sites, in the structure's order.", "The formation energy is relative to bcc Cs, Mn's fitted energy, solid I₂ and Cl₂'s fitted energy.", "Our list of phases has no other structure of this formula, so none was compared.", "Its gap is called direct or indirect in the zone of the magnetic cell, which is twice as large as the crystal's primitive cell and folds its bands.", "In our tests on five chlorides and bromides, the gap in r²SCAN with a U was up to 1.5 eV too narrow.", "With spin–orbit coupling a gap in r²SCAN+U+rVV10 is usually too narrow, so it needn't be nearer the real one than the gap without.", "r²SCAN+U+rVV10 can choose the wrong magnetic order, or give one to a crystal that really has none."], "caution": "Some of these results are doubtful; see the notes after them.", "values": {"formation_energy_eV_per_atom": -1.483, "energy_above_hull_meV_per_atom": 82, "band_gap_eV": 0.75, "gap_is_direct": true, "least_direct_gap_eV": 0.75, "density_g_per_cm3": 3.32, "volume_Å3_per_atom": 33.04, "magnetic_order": "antiferromagnetic", "kind_of_order_is_decided_in_this_method": true, "net_moment_μB_per_formula_unit": 0.0, "formation_energy_with_spin_orbit_eV_per_atom": -1.486, "band_gap_with_spin_orbit_eV": 0.55, "dimensions_of_bonding": 3, "is_polar": false, "nearest_neighbours_Å": {"Mn–Cl": 2.29, "I–Cl": 2.53, "Cs–Cl": 3.87}, "neighbours": {"Cs": "12 Cl (8 at 3.87 and 4 at 3.98 Å) [distorted CsCl₁₂ cuboctahedron]", "Mn": "6 Cl (4 at 2.29 and 2 at 2.68 Å) [MnCl₆ octahedron, uneven bonds]", "I": "2 Cl at 2.53 Å (180° apart)", "Cl1": "1 I at 2.53 Å, 1 Mn at 2.68 Å (I–Cl–Mn 180°) and 4 Cs at 3.98 Å", "Cl2": "1 Mn at 2.29 Å and 4 Cs at 3.87 Å"}, "lowest_mixture_of_other_formulas": [{"formula": "CsMnCl3", "space_group": "R-3m", "share_of_atoms": 0.5, "formation_energy_eV_per_atom": -1.982, "structure_is_from": "the Materials Project"}, {"formula": "CsICl4", "space_group": "C2/c", "share_of_atoms": 0.3, "formation_energy_eV_per_atom": -1.027, "structure_is_from": "Alexandria"}, {"formula": "CsICl2", "space_group": "R-3m", "share_of_atoms": 0.2, "formation_energy_eV_per_atom": -1.329, "structure_is_from": "the Materials Project"}], "energy_above_that_mixture_meV_per_atom": 82}, "structure": {"cell": {"a": 7.959, "c": 10.431}, "sites": [["Cs", "4d", 0, 0.5, 0.25], ["Mn", "2a", 0, 0, 0], ["I", "2b", 0, 0, 0.5], ["Cl", "4e", 0, 0, 0.2573], ["Cl", "8h", 0.2038, 0.2038, 0]], "relaxed_in": "r²SCAN+U+rVV10 (U = 1.7 eV on Mn)", "before_relaxation": {"source": "a calculated one from the Alexandria database", "space_group": "I4/mmm", "cell": {"a": 8.181, "c": 10.714}, "sites": [["Cs", "4d", 0, 0.5, 0.25], ["Mn", "2a", 0, 0, 0], ["I", "2b", 0, 0, 0.5], ["Cl", "4e", 0, 0, 0.2604], ["Cl", "8h", 0.1967, 0.1967, 0]]}}, "notes_on_the_results": {"notes": ["Occupations of the d shells' natural orbitals, out of 1 for each spin, with U = 1.7 eV on Mn: Mn, majority 1.00 × 3, 0.97, 0.69 and minority 0.26, 0.10, 0.07, 0.05 × 2.", "The electrons with a U may settle in several states, and this is the lowest that a search found in this cell."]}, "run_times": {"relaxation_and_ground_state": ["The learned potential PET-OMat, first guess at the structure, which DFT may not use (10 atoms): 9 s on 4 vCPUs (AMD EPYC).", "r²SCAN+U+rVV10 single point, 8 runs (spin-polarised): from 7 s (10 atoms, 3×3×3 k-mesh) to 29 s (10 atoms, 128 k-points) on 4 vCPUs, summing to 99 s.", "r²SCAN+U+rVV10 single point, 3 runs (20 atoms, spin-polarised): from 12 s to 34 s (both of those: 32 k-points, light settings) on 16 vCPUs (Intel Xeon), summing to 66 s.", "r²SCAN+U+rVV10 search for the lowest filling of the orbitals, 2 runs (spin-polarised, light settings): 10 s (10 atoms, 2×2×2 k-mesh) and 32 s (20 atoms, 4 k-points) on 4 vCPUs.", "r²SCAN+U+rVV10 relaxation, 2 runs (10 atoms, spin-polarised): 13 s (3×3×3 k-mesh, 7 steps) and 37 s (75 k-points, 5 steps) on 16 vCPUs (Intel Xeon).", "r²SCAN+U+rVV10 single point with band energies, 3 runs (20 atoms, spin-polarised): from 23 s (36 k-points, bands at 9 k-points) to 42 s (64 k-points, bands at 64 k-points) on 16 vCPUs (Intel Xeon), summing to 1.8 min.", "r²SCAN+U+rVV10+SOC single point with band energies, 2 runs (20 atoms, 36 k-points): 72 s (bands at 9 k-points) and 82 s (with a search for the band edges over many further k-points) on 16 vCPUs (Intel Xeon).", "Together these used 1.8 vCPU-hours."]}}